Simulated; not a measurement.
{"series": "Scattering at IrAl(110), with an ordered layer", "what_changes": "the layer", "about": "These values are gathered from the members' own records, and the series may have further members that aren't given here. A pair of members is compared in the methods that have both. The methods disagree on it if two put it in opposite orders, each by more than any stated margin, and it's otherwise too close to tell if one is within that margin. Signs are counted likewise. A percentage is null where the mean size is within the margin. Agreement between methods doesn't show that they're right.", "quantities": [{"quantity": "drift_lost", "methods_and_checks": [{"for": ["flat and bare"], "about": "Plane-wave PAW DFT in the DFT code gave the probabilities with which the face reflects each Bloch state at the Fermi level of a half-infinite crystal into each other one. Boltzmann's equation then gave what that costs a current along the face, with the crystal's own band velocities and one mean free path for all states. Nothing is fitted. Each face is flat, and was relaxed in r²SCAN in its smallest repeat. All methods share those structures. Faces and their endings were chosen by their geometry, and not by their energies. drift_lost is 0 for a face that keeps every electron's velocity along it, and 1 for a diffuse one, and it passes 1 where electrons are turned back. One minus it is the specularity that gives a thick film the same resistivity under Fuchs' boundary condition on this crystal's own Fermi surface. That isn't the one that the free-electron formula would fit, nor the share that keeps its wavevector. The added resistivity times the thickness is for one such face on a film that is much thicker than the mean free path, and doesn't depend on that path. Both are means over the current's directions in the face, unless one is named. A point defect's cross-section is the rise in drift_lost over the flat bare face's, times the area for each defect. The atoms are frozen. Left out are roughness on scales beyond the cell, any conduction by surface states or by a covering layer itself, collisions while an electron lingers at the face, and a thin film's own quantised bands. This method missed its lab check. The main method differed from 14 measured rises in resistivity of thin single-crystal films, of 6 elemental metals, by a factor of 1.8 on average (all too low), with a guessed roughness or cover and the other face diffuse. In the one magnet it was over fourfold too low. It differed from 12 measured effects of covering or roughening a face by a factor of 2.0 on average, and on differences between one metal's covers did hardly better than predicting none. Nearly all of those measurements are from one laboratory. No compound has a firm check. Earlier calculations of scattering at faces missed too. For adsorbates in eight small cells, a cutoff of 570 eV, a thicker slab and a denser self-consistent mesh each moved drift_lost by at most 1.5%, four times the summed k-points by at most 3% (but one bare face's by 7%), and a deeper and finer relaxation by at most 6%. Cells 1.5 times as wide moved it by at most 3% for four rough faces and by +13% for an oxidised one, and raised four lone adsorbates' cross-sections by 0 to 23%. A smearing of 0.2 eV can itself change a face's reflections. Quantum wave packets, in tight-binding models fitted to DFT, were run on wide unrelaxed films 4 to 10 nm thick, with a lifetime of 15 fs. Their rise over the bulk's resistivity was the following multiple of this model's for the same finite film: 1.07 to 1.4 for rough Cu(111) and Cu(100), 1.4 to 1.6 for rough Rh(111), 1.6 to 2.4 for rough Mo(100), 0.8 to 0.9 for flat Cu(111), 1.2 to 1.3 for flat Rh(111), and 1.6 to 1.9 for flat Mo(100). On flat Cu(100) they gave a rise of 2 to 4%, where this model gives under 0.5%."}, {"for": ["an ordered layer of H, with one on each of the face's smallest repeats", "an ordered layer of O, with one on each of the face's smallest repeats"], "about": "Plane-wave PAW DFT in the DFT code gave the probabilities with which the face reflects each Bloch state at the Fermi level of a half-infinite crystal into each other one. Boltzmann's equation then gave what that costs a current along the face, with the crystal's own band velocities and one mean free path for all states. Nothing is fitted. Structures were relaxed in r²SCAN (with rVV10 under a sheet), in cells about 1 nm wide, but for steps and ordered layers. A learned potential first relaxed any defects and roughness, and annealed or melted any cover that was laid at random, which may have ordered. All methods share those structures. Faces and their endings were chosen by their geometry, and not by their energies. drift_lost is 0 for a face that keeps every electron's velocity along it, and 1 for a diffuse one, and it passes 1 where electrons are turned back. One minus it is the specularity that gives a thick film the same resistivity under Fuchs' boundary condition on this crystal's own Fermi surface. That isn't the one that the free-electron formula would fit, nor the share that keeps its wavevector. The added resistivity times the thickness is for one such face on a film that is much thicker than the mean free path, and doesn't depend on that path. Both are means over the current's directions in the face, unless one is named. A point defect's cross-section is the rise in drift_lost over the flat bare face's, times the area for each defect. The atoms are frozen. Left out are roughness on scales beyond the cell, any conduction by surface states or by a covering layer itself, collisions while an electron lingers at the face, and a thin film's own quantised bands. This method missed its lab check. The main method differed from 14 measured rises in resistivity of thin single-crystal films, of 6 elemental metals, by a factor of 1.8 on average (all too low), with a guessed roughness or cover and the other face diffuse. In the one magnet it was over fourfold too low. It differed from 12 measured effects of covering or roughening a face by a factor of 2.0 on average, and on differences between one metal's covers did hardly better than predicting none. Nearly all of those measurements are from one laboratory. No compound has a firm check. Earlier calculations of scattering at faces missed too. For adsorbates in eight small cells, a cutoff of 570 eV, a thicker slab and a denser self-consistent mesh each moved drift_lost by at most 1.5%, four times the summed k-points by at most 3% (but one bare face's by 7%), and a deeper and finer relaxation by at most 6%. Cells 1.5 times as wide moved it by at most 3% for four rough faces and by +13% for an oxidised one, and raised four lone adsorbates' cross-sections by 0 to 23%. A smearing of 0.2 eV can itself change a face's reflections. Quantum wave packets, in tight-binding models fitted to DFT, were run on wide unrelaxed films 4 to 10 nm thick, with a lifetime of 15 fs. Their rise over the bulk's resistivity was the following multiple of this model's for the same finite film: 1.07 to 1.4 for rough Cu(111) and Cu(100), 1.4 to 1.6 for rough Rh(111), 1.6 to 2.4 for rough Mo(100), 0.8 to 0.9 for flat Cu(111), 1.2 to 1.3 for flat Rh(111), and 1.6 to 1.9 for flat Mo(100). On flat Cu(100) they gave a rise of 2 to 4%, where this model gives under 0.5%."}], "members": [{"member": "flat and bare", "r²SCAN": 0.251, "PBEsol": 0.238, "LAK": 0.286, "PBEsol+SOC": 0.193}, {"member": "an ordered layer of H, with one on each of the face's smallest repeats", "note": "It has one in each 12.7 Å². The layer's amount and order were imposed, and its stability wasn't tested. The layer was given the face's own period, so it can change no wavevector along it, as one with a moiré or with disorder could.", "r²SCAN": 0.27, "PBEsol": 0.257, "LAK": 0.295, "PBEsol+SOC": 0.187}, {"member": "an ordered layer of O, with one on each of the face's smallest repeats", "note": "It has one in each 12.7 Å². The layer's amount and order were imposed, and its stability wasn't tested. The layer was given the face's own period, so it can change no wavevector along it, as one with a moiré or with disorder could.", "r²SCAN": 0.364, "PBEsol": 0.346, "LAK": 0.399, "PBEsol+SOC": 0.278}], "agreement": {"margin": 0.02, "all methods": {"on_each_member's_sign": {"agree": 3, "disagree": 0}, "on_each_pair's_order": {"agree": 2, "disagree": 0, "too_close_to_tell": 1}}, "PBEsol against r²SCAN": {"on_each_member's_sign": {"agree": 3, "disagree": 0}, "on_each_pair's_order": {"agree": 2, "disagree": 0, "too_close_to_tell": 1}, "mean_difference": -0.0147, "mean_absolute_difference_as_percent_of_the_mean_size": 5.0, "mean_absolute_difference_in_changes_between_members_as_percent_of_their_mean_size": 4.4}, "LAK against r²SCAN": {"on_each_member's_sign": {"agree": 3, "disagree": 0}, "on_each_pair's_order": {"agree": 2, "disagree": 0, "too_close_to_tell": 1}, "mean_difference": 0.0317, "mean_absolute_difference_as_percent_of_the_mean_size": 10.7, "mean_absolute_difference_in_changes_between_members_as_percent_of_their_mean_size": 8.8}, "PBEsol+SOC against r²SCAN": {"on_each_member's_sign": {"agree": 3, "disagree": 0}, "on_each_pair's_order": {"agree": 2, "disagree": 0, "too_close_to_tell": 1}, "mean_difference": -0.0757, "mean_absolute_difference_as_percent_of_the_mean_size": 25.6, "mean_absolute_difference_in_changes_between_members_as_percent_of_their_mean_size": 24.8}}}]}